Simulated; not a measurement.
{"formula": "AlIrF6", "space_group": "R-3", "property": "band gap", "method": {"name": "HSE06, without phonons or spin–orbit coupling, but for the values that name the coupling", "program": "dft", "known_error": "We have no test on such crystals, and in our tests on nine compounds of Pd, Pt or Ir without moments, none an oxide, fluoride or chloride, HSE06 missed the measured gap by 0.3 eV on average, either way."}, "notes": ["If this gap lies between the filled and the empty d levels of Ir, excitations within that shell can absorb light far below it.", "The change that spin–orbit coupling makes to the gap is from HSE06 made self-consistent with it.", "Coordinates of k are in the reciprocal axes of the conventional cell."], "structure": {"cell": {"a": 4.876, "c": 13.167}, "sites": [["Al", "3a", 0, 0, 0], ["Ir", "3b", 0, 0, 0.5], ["F", "18f", 0.0216, 0.3722, 0.7454]], "relaxed_in": "r²SCAN", "starting_structure": "a calculated one from the Alexandria database"}, "values": {"band_gap_eV": 4.56, "gap_type": "direct", "valence_top_at": "zone-boundary point k = (0, 0.5, 1)", "conduction_bottom_at": "zone-boundary point k = (0, 0.5, 1)", "least_direct_gap_eV": 4.56, "band_gap_with_spin_orbit_eV": 4.23, "gap_type_with_spin_orbit": "indirect", "least_direct_gap_with_spin_orbit_eV": 4.33}, "ground_state": {"method": "r²SCAN", "program": "dft", "energy_above_hull_meV_per_atom": 38, "band_gap_eV": 2.88, "band_gap_with_spin_orbit_eV": 2.55, "magnetic_order": "none"}, "run_times": {"this_property": ["HSE06 single point with band energies, 2 runs (8 atoms): 6 s (50 k-points, bands at 1 k-point) and 11 s (100 k-points, bands at 3 k-points) on 16 vCPUs (AMD EPYC).", "HSE06+SOC single point with band energies (8 atoms, 50 k-points, bands at 1 k-point): 26 s on 16 vCPUs (AMD EPYC).", "Together these used 11 vCPU-minutes."]}}